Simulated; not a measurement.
{"material": "amorphous Ga₂Si₂O₇ on Si", "family": "amorphous insulators on silicon, germanium and other cubic channels", "design": {"channel": "Si", "host": "Ga", "guest": "Si", "share": 0.5, "nitrogen": 0}, "what": "one cell of amorphous Ga₂Si₂O₇", "formula": "Ga22O77Si22", "method": "Quenched from the melt with the learned potential PET-MAD, which also gave the vibrations, and relaxed with its cell in r²SCAN (our DFT code). The gap with vibrations is from one snapshot, so its difference from the gap at rest is noisy. A gap is at Γ. It passes over one filled level for every 20 anions, and up to as many empty ones that are spread over fewer than ten atoms. The optical permittivity is from r²SCAN in VASP.", "check_against_measurements": {"summary": "This method failed its check, against internal photoemission from one group on 12 channels and photoemission from seven groups on silicon. Between channels, a change in the insulator's conduction edge over the channel's valence edge was 0.68 eV off (root mean square), where 0.5 was allowed and predicting no change gives 0.70. A change of insulator was 0.69 eV off for electrons, against 0.64, and 0.87 for holes, against 0.92. Without silica, both were about twice as far off as predicting no change. Against internal photoemission, the conduction edges of insulators other than silica lay 0.5 eV too low on silicon, on average, and 0.5 eV too high on germanium. Barriers for holes were 0.7 eV too high on average, and Al₂O₃'s and HfO₂'s on silicon 0.9 to 2.3 eV too high. Nine of the alloy channels weren't compared, SiGe among them. The channel's gap, which the barrier for electrons subtracts, is unchecked, as are the density, the permittivity and the bonds.", "properties": {}}, "caveats": ["By our own rule, a cell is partly crystallised if its cations' strongest Bragg peak is over half a perfect crystal's. Glassy ones have 0.15 to 0.4 of it, and some lie between.", "The hybrid's gaps of these glasses can miss those of real films by about 2 eV either way. Silica's is 9.9 eV against a measured 8.9 (Afanas'ev and Stesmans, 2000)."], "quench_ps": 14.1, "partly_crystallised": false, "density_g_cm3": 3.264, "optical_permittivity_zz": 2.507, "gap_ev": {"r2scan": 3.738, "hse06": 4.945, "dielectric_dependent_pbe0": 7.257, "dielectric_dependent_pbe0_with_vibrations": 6.892}, "cations": {"Ga": {"anions_around": 4.182, "median_bond_angstrom": 1.864}, "Si": {"anions_around": 4.0, "median_bond_angstrom": 1.624}}, "largest_force_left_ev_angstrom": 0.037, "structure_from_learned_potential": {"lattice_angstrom": [[11.984, 0.0, 0.0], [0.0, 11.984, 0.0], [0.0, 0.0, 11.984]], "sites_fractional": [["O", 0.7163, 0.1748, 0.8044], ["O", 0.3139, 0.4654, 0.2116], ["O", 0.43, 0.3995, 0.8582], ["O", 0.1773, 0.3344, 0.5441], ["O", 0.6688, 0.3278, 0.638], ["O", 0.6188, 0.6635, 0.2003], ["O", 0.2033, 0.2293, 0.3522], ["Si", 0.9959, 0.0099, 0.9216], ["O", 0.7915, 0.2472, 0.9929], ["O", 0.747, 0.0407, 0.1114], ["O", 0.5138, 0.6842, 0.4041], ["O", 0.5126, 0.8766, 0.6971], ["O", 0.8495, 0.5049, 0.2793], ["O", 0.5114, 0.1248, 0.3968], ["Ga", 0.149, 0.4526, 0.6496], ["O", 0.7205, 0.7003, 0.3984], ["Si", 0.7232, 0.8335, 0.3796], ["Ga", 0.6081, 0.9408, 0.5993], ["O", 0.1091, 0.0853, 0.8826], ["Si", 0.0519, 0.9795, 0.1632], ["O", 0.4917, 0.5633, 0.7202], ["Si", 0.324, 0.6725, 0.9251], ["Si", 0.3895, 0.087, 0.095], ["Ga", 0.8813, 0.8925, 0.5781], ["Si", 0.8289, 0.4321, 0.1712], ["O", 0.0154, 0.1982, 0.4629], ["Ga", 0.0918, 0.2292, 0.7968], ["O", 0.151, 0.5955, 0.5821], ["O", 0.0648, 0.1592, 0.6688], ["Ga", 0.9312, 0.4787, 0.4015], ["Ga", 0.9584, 0.4309, 0.7989], ["Ga", 0.7111, 0.1874, 0.6559], ["O", 0.3116, 0.435, 0.672], ["O", 0.9786, 0.4828, 0.6543], ["Si", 0.9596, 0.741, 0.3903], ["O", 0.1205, 0.8682, 0.1338], ["Ga", 0.2073, 0.7232, 0.652], ["O", 0.7054, 0.4657, 0.1223], ["O", 0.6265, 0.7102, 0.6004], ["O", 0.6423, 0.7293, 0.8148], ["Si", 0.1105, 0.2911, 0.4298], ["O", 0.2088, 0.0119, 0.3871], ["Ga", 0.3544, 0.9159, 0.6655], ["O", 0.8235, 0.2974, 0.2053], ["O", 0.9009, 0.5473, 0.8749], ["Ga", 0.0802, 0.7568, 0.8892], ["O", 0.3567, 0.446, 0.4304], ["O", 0.0556, 0.3985, 0.3736], ["O", 0.8936, 0.0769, 0.8692], ["Si", 0.4748, 0.1187, 0.5274], ["Ga", 0.3788, 0.279, 0.9206], ["O", 0.4406, 0.2981, 0.2929], ["Ga", 0.0702, 0.7286, 0.158], ["Ga", 0.6262, 0.941, 0.1149], ["O", 0.4896, 0.9997, 0.1075], ["O", 0.7161, 0.8843, 0.2533], ["O", 0.7996, 0.6478, 0.0561], ["O", 0.3329, 0.1043, 0.2176], ["Si", 0.6791, 0.5966, 0.0981], ["O", 0.1121, 0.3832, 0.7907], ["O", 0.0128, 0.6743, 0.0133], ["Ga", 0.8211, 0.0068, 0.2453], ["Si", 0.2981, 0.5936, 0.1682], ["O", 0.4284, 0.2062, 0.0378], ["O", 0.4463, 0.7348, 0.8998], ["O", 0.2978, 0.9904, 0.7875], ["O", 0.5951, 0.0961, 0.5986], ["Si", 0.5512, 0.2259, 0.316], ["Ga", 0.9954, 0.6341, 0.6235], ["O", 0.9854, 0.023, 0.0533], ["O", 0.5133, 0.4995, 0.2838], ["O", 0.9954, 0.9918, 0.5499], ["O", 0.5957, 0.6105, 0.9932], ["O", 0.2643, 0.2041, 0.8503], ["Si", 0.4021, 0.425, 0.3064], ["O", 0.8011, 0.1069, 0.3535], ["O", 0.4068, 0.0068, 0.5515], ["Ga", 0.69, 0.3872, 0.5072], ["O", 0.226, 0.7625, 0.9269], ["Si", 0.5099, 0.6336, 0.2775], ["O", 0.0823, 0.7021, 0.7459], ["O", 0.1747, 0.6309, 0.1955], ["Si", 0.9754, 0.1303, 0.5744], ["O", 0.0054, 0.8864, 0.8762], ["O", 0.6497, 0.295, 0.3837], ["O", 0.928, 0.2806, 0.8277], ["Si", 0.908, 0.5828, 0.0052], ["O", 0.0648, 0.7957, 0.4512], ["Si", 0.5791, 0.7325, 0.9372], ["O", 0.6436, 0.9038, 0.4571], ["O", 0.8393, 0.3648, 0.4592], ["Ga", 0.3379, 0.3513, 0.5425], ["O", 0.3013, 0.58, 0.8276], ["Si", 0.39, 0.4935, 0.7695], ["O", 0.2085, 0.8738, 0.6022], ["O", 0.3925, 0.6743, 0.2263], ["O", 0.9428, 0.6229, 0.4647], ["O", 0.9227, 0.4674, 0.0771], ["O", 0.3297, 0.5987, 0.0369], ["O", 0.9589, 0.7168, 0.2611], ["O", 0.6252, 0.8305, 0.0131], ["O", 0.7522, 0.9103, 0.6612], ["Ga", 0.1332, 0.928, 0.4832], ["Ga", 0.7266, 0.1968, 0.1156], ["Si", 0.826, 0.1949, 0.8749], ["Ga", 0.7388, 0.7587, 0.7022], ["O", 0.4183, 0.2311, 0.5716], ["Ga", 0.4995, 0.7162, 0.7099], ["O", 0.9589, 0.9526, 0.2557], ["O", 0.883, 0.7457, 0.6477], ["Si", 0.2509, 0.0681, 0.8812], ["O", 0.8589, 0.8414, 0.426], ["O", 0.1223, 0.0882, 0.2006], ["O", 0.6036, 0.1908, 0.1989], ["Si", 0.2196, 0.1066, 0.2922], ["Ga", 0.8043, 0.2534, 0.3574], ["O", 0.6357, 0.521, 0.4916], ["O", 0.3517, 0.7531, 0.6808], ["Si", 0.6229, 0.6491, 0.4777], ["O", 0.2941, 0.0417, 0.0054], ["O", 0.8453, 0.1395, 0.5978]]}, "structure_after_r2scan": {"lattice_angstrom": [[11.919, 0.013, 0.27], [0.013, 11.889, -0.047], [0.27, -0.047, 12.155]], "sites_fractional": [["O", 0.7131, 0.1607, 0.8018], ["O", 0.3144, 0.4637, 0.2149], ["O", 0.4417, 0.3962, 0.8474], ["O", 0.1778, 0.3331, 0.5468], ["O", 0.6766, 0.3292, 0.6424], ["O", 0.6088, 0.6722, 0.1982], ["O", 0.2104, 0.2273, 0.3558], ["Si", 0.0011, 0.019, 0.9291], ["O", 0.7691, 0.2496, 0.9881], ["O", 0.7487, 0.0395, 0.1098], ["O", 0.51, 0.686, 0.408], ["O", 0.5092, 0.878, 0.6927], ["O", 0.8544, 0.5021, 0.2784], ["O", 0.5064, 0.1206, 0.4014], ["Ga", 0.1465, 0.4512, 0.6523], ["O", 0.7186, 0.6947, 0.3923], ["Si", 0.7249, 0.8296, 0.3762], ["Ga", 0.61, 0.9409, 0.5963], ["O", 0.1114, 0.1025, 0.8856], ["Si", 0.0552, 0.9831, 0.1649], ["O", 0.4902, 0.5645, 0.7138], ["Si", 0.3276, 0.6682, 0.9318], ["Si", 0.3929, 0.0886, 0.089], ["Ga", 0.8828, 0.8918, 0.5708], ["Si", 0.827, 0.4351, 0.1704], ["O", 0.0191, 0.1982, 0.4658], ["Ga", 0.0682, 0.2275, 0.7938], ["O", 0.1519, 0.5944, 0.5828], ["O", 0.0569, 0.1523, 0.6693], ["Ga", 0.9329, 0.4754, 0.3975], ["Ga", 0.951, 0.4352, 0.8005], ["Ga", 0.7105, 0.1851, 0.6564], ["O", 0.3087, 0.4377, 0.6747], ["O", 0.9766, 0.4838, 0.6578], ["Si", 0.9623, 0.7365, 0.3895], ["O", 0.1243, 0.871, 0.1314], ["Ga", 0.2076, 0.7222, 0.6517], ["O", 0.7034, 0.4724, 0.1297], ["O", 0.6272, 0.7092, 0.5961], ["O", 0.643, 0.7262, 0.8087], ["Si", 0.1154, 0.2911, 0.4332], ["O", 0.2167, 0.0062, 0.382], ["Ga", 0.3496, 0.9162, 0.6693], ["O", 0.8189, 0.2984, 0.1995], ["O", 0.8982, 0.5542, 0.8781], ["Ga", 0.0858, 0.7596, 0.8898], ["O", 0.3491, 0.453, 0.4318], ["O", 0.0624, 0.3987, 0.3778], ["O", 0.8953, 0.0819, 0.8808], ["Si", 0.4737, 0.1233, 0.5328], ["Ga", 0.398, 0.2742, 0.9143], ["O", 0.4381, 0.2986, 0.3021], ["Ga", 0.072, 0.7305, 0.1538], ["Ga", 0.6286, 0.9399, 0.1065], ["O", 0.4912, 0.9968, 0.0955], ["O", 0.7196, 0.8799, 0.2523], ["O", 0.7993, 0.6545, 0.0617], ["O", 0.3377, 0.1052, 0.2128], ["Si", 0.6763, 0.6025, 0.0998], ["O", 0.1034, 0.3789, 0.7903], ["O", 0.0132, 0.678, 0.0136], ["Ga", 0.8192, 0.0046, 0.2413], ["Si", 0.2983, 0.5923, 0.1717], ["O", 0.4398, 0.2073, 0.0347], ["O", 0.45, 0.7316, 0.899], ["O", 0.2843, 0.9785, 0.7949], ["O", 0.5941, 0.097, 0.597], ["Si", 0.547, 0.2232, 0.3227], ["Ga", 0.9969, 0.6342, 0.6209], ["O", 0.9932, 0.0346, 0.0593], ["O", 0.511, 0.5024, 0.2848], ["O", 0.9998, 0.9886, 0.5436], ["O", 0.601, 0.6099, 0.9926], ["O", 0.2917, 0.2002, 0.8426], ["Si", 0.3991, 0.4272, 0.3095], ["O", 0.8003, 0.1079, 0.3475], ["O", 0.3949, 0.02, 0.5646], ["Ga", 0.6859, 0.3851, 0.5098], ["O", 0.2269, 0.7562, 0.9367], ["Si", 0.5032, 0.6376, 0.2822], ["O", 0.0815, 0.7034, 0.7487], ["O", 0.1709, 0.6268, 0.1896], ["Si", 0.9752, 0.126, 0.5718], ["O", 0.0172, 0.8949, 0.8848], ["O", 0.6448, 0.2931, 0.3877], ["O", 0.9125, 0.2837, 0.8238], ["Si", 0.9078, 0.5881, 0.0065], ["O", 0.0657, 0.7922, 0.449], ["Si", 0.5828, 0.7297, 0.9332], ["O", 0.643, 0.9013, 0.455], ["O", 0.8363, 0.3629, 0.4539], ["Ga", 0.3385, 0.3573, 0.5433], ["O", 0.3039, 0.5721, 0.8396], ["Si", 0.3913, 0.491, 0.7686], ["O", 0.2124, 0.8692, 0.5958], ["O", 0.3831, 0.6747, 0.2386], ["O", 0.9438, 0.6187, 0.4634], ["O", 0.9206, 0.4697, 0.0731], ["O", 0.3431, 0.6007, 0.0443], ["O", 0.9621, 0.7145, 0.2618], ["O", 0.6312, 0.8297, 0.0047], ["O", 0.7512, 0.9094, 0.6551], ["Ga", 0.1406, 0.9222, 0.4793], ["Ga", 0.7226, 0.1967, 0.1175], ["Si", 0.8148, 0.1929, 0.8753], ["Ga", 0.7378, 0.7569, 0.6936], ["O", 0.4316, 0.2462, 0.5705], ["Ga", 0.4966, 0.718, 0.7124], ["O", 0.9573, 0.9512, 0.2534], ["O", 0.886, 0.7462, 0.6429], ["Si", 0.2553, 0.0742, 0.8811], ["O", 0.8584, 0.8361, 0.425], ["O", 0.1245, 0.0899, 0.2081], ["O", 0.6006, 0.1857, 0.2058], ["Si", 0.2246, 0.105, 0.2922], ["Ga", 0.7997, 0.255, 0.3511], ["O", 0.6256, 0.5169, 0.4894], ["O", 0.3467, 0.7528, 0.6927], ["Si", 0.6191, 0.6468, 0.4753], ["O", 0.2943, 0.0488, 0.0046], ["O", 0.8429, 0.1298, 0.5938]]}, "run_times": ["r²SCAN and HSE06 on the channel's crystal in our DFT code (8 atoms): 26 s on 16 vCPUs (Intel Xeon).", "melt, quench and vibrations of the glass with PET-MAD, 6 runs (121 atoms): 2,472 to 2,570 s each on 4 vCPUs (AMD EPYC).", "r²SCAN relaxation of the glass in our DFT code, 6 runs (121 atoms): 271 to 536 s each on 16 vCPUs (AMD EPYC, Intel Xeon).", "levels of the glass in our DFT code, once with HSE06 and twice with dielectric-dependent PBE0, 6 runs (121 atoms): 306 to 722 s each on 16 vCPUs (AMD EPYC).", "melt and quench of the insulator on the channel with PET-MAD, 10 runs (236 atoms): 532 to 1,524 s each on 16 vCPUs (AMD EPYC, Intel Xeon).", "r²SCAN relaxation of the stack in our DFT code, 10 runs (236 atoms): 128 to 621 s each on 16 vCPUs (AMD EPYC, Intel Xeon)."]}